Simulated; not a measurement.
{"formula": "AgP3Se6", "space_group": "C2", "property": "band gap under pressure", "method": {"name": "r²SCAN+rVV10, from cells of slightly less and more volume with the shape and atoms relaxed, at 0 K", "program": "dft", "known_error": "In our tests of r²SCAN on nine mostly stiff crystals without moments, the gap's dE/d ln V was on average 1.0 eV from the measured one and its dE/dP 7 meV per GPa, though a soft crystal's error per GPa can be many times that."}, "notes": ["Its molecules, chains or layers are only weakly bound to one another, so the modulus, and any slope per GPa, is rough.", "The remaining notes are on the crystal's structure and ground state.", "r²SCAN+rVV10 puts Cu's and Ag's filled d levels too high, so such a compound's gap is typically 0.6 to 1.1 eV too narrow, and can close."], "caution": "The crystal's structure or ground state is in some doubt; see the notes after the results.", "structure": {"cell": {"a": 6.254, "b": 11.385, "c": 6.98, "beta": 105.9}, "sites": [["Ag", "2a", 0, 0, 0], ["P", "2a", 0, 0.3367, 0], ["P", "4c", 0.0501, 0.6828, 0.1655], ["Se", "4c", 0.2197, 0.5225, 0.2793], ["Se", "4c", 0.2402, 0.341, 0.747], ["Se", "4c", 0.224, 0.1976, 0.2397]], "relaxed_in": "r²SCAN+rVV10", "starting_structure": "a calculated one, made by putting other elements into a structure from the Materials Project or the Crystallography Open Database and relaxing it with the learned potential PET-OMat"}, "values": {"gap_slope_with_pressure_meV_per_GPa": -159, "gap_slope_with_log_volume_eV": 3.56, "least_direct_gap_slope_with_log_volume_eV": 1.54, "hydrostatic_bulk_modulus_GPa": 22.4}, "ground_state": {"method": "r²SCAN+rVV10", "program": "dft", "energy_above_hull_meV_per_atom": 13, "band_gap_eV": 1.03, "magnetic_order": "none"}, "notes_on_the_results": {"notes": ["With 2% less and more volume (steps of 0.02 in ln V), and the shape and atoms relaxed, the pressure changes by +0.48 and −0.41 GPa, which is a bulk modulus of 22.4 GPa. Each 1% of volume changes a by 0.10%, b by 0.36% and c by 0.47%, and the angles too.", "The r²SCAN+rVV10 gap changes by −73 meV when squeezed and by +70 meV when stretched, so dE/d ln V is 3.56 eV and dE/dP is −159.0 meV per GPa.", "The least direct gap changes by −32 meV when squeezed and by +30 meV when stretched, so its dE/d ln V is 1.54 eV and its dE/dP is −69.1 meV per GPa.", "The remaining notes are on the crystal's structure and ground state.", "The crystal's relaxation moved far from the starting structure."]}, "run_times": {"this_property": ["r²SCAN+rVV10 relaxation in a fixed cell, 9 runs (10 atoms, 180 k-points): from 12 s (1 step) to 72 s (7 steps) on 16 vCPUs, summing to 5.6 min.", "r²SCAN+rVV10 single point with band energies, 2 runs (10 atoms, 45 k-points): 9 s (bands at 64 k-points) and 14 s (bands at 62 k-points) on 16 vCPUs.", "r²SCAN+rVV10 single point with band energies (10 atoms, 36 k-points, bands at 48 k-points): 16 s on 4 vCPUs (AMD EPYC).", "Together these used 96 vCPU-minutes."]}}